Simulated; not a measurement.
{"formula": "UCrC2", "space_group": "Pnma", "property": "altermagnetism and spin splitting", "method": {"name": "r²SCAN", "program": "dft", "known_error": "Its classing of a given order agreed with a second analysis for all 137 antiferromagnets in our tests, so it is as sure as the calculated order and structure."}, "notes": ["In the calculated order, spins are opposed in all of the Cr–Cr pairs at 2.80 Å and in none at 3.22 Å. The real crystal's pattern can be another.", "The values leave out spin–orbit coupling.", "The remaining notes are on the crystal's structure and ground state.", "r²SCAN puts the magnetic metals Cr, Fe and Co too low in energy beside many of their compounds, so one that has been made can seem unstable, most of all where that element is among its competing phases.", "In our tests against measurement, r²SCAN bound uranium's carbides too weakly, by 0.05 to 0.3 eV per atom, and most where they have least carbon.", "DFT can miss strong correlation in the 5f bands of uranium, so the real states at the Fermi level may be quite different.", "r²SCAN can give a metal moments that are too large, or that the real one lacks, and can choose the wrong order."], "caution": "The crystal's structure or ground state is in some doubt; see the notes after the results.", "structure": {"cell": {"a": 5.439, "b": 3.218, "c": 10.714}, "sites": [["U", "4c", 0.0806, 0.25, 0.1416], ["Cr", "4c", 0.422, 0.25, 0.9004], ["C", "4c", 0.1621, 0.25, 0.7523], ["C", "4c", 0.233, 0.25, 0.4885]], "relaxed_in": "r²SCAN", "starting_structure": "a calculated one from the Materials Project"}, "values": {"is_altermagnet": false, "largest_spin_moment_within_a_sphere_μB": 1.49}, "ground_state": {"method": "r²SCAN", "program": "dft", "energy_above_hull_meV_per_atom": 15, "magnetic_order": "antiferromagnetic"}, "notes_on_the_results": {"notes": ["It isn't an altermagnet, since an inversion takes one spin's atoms to the other's, which makes the two spins' bands the same at every k-point. Of the orders that were searched, the best altermagnet lies 66 meV per Cr higher. That compares the best order of each sort on the structure and k-points of the search's rougher runs, and so leaves out what each gains by relaxing.", "The remaining notes are on the crystal's structure and ground state.", "Learned potentials relaxed some other structures of this formula and put them higher, and DFT didn't calculate them, so one may still be lower.", "Spin–orbit coupling takes the ground state's density of states at the Fermi level from 0.42 to 0.60 per eV per atom. So large a change may come from a sharp peak, and is then unreliable."]}}